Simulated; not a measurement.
{"formula": "Na3Mn2SbO6", "space_group": "C2/m", "property": "dielectric response", "method": {"name": "r²SCAN+U (U = 1.7 eV on Mn) finite displacements for the vibrations and the Born charges, by forces and Berry phases, and HSE06 perturbation theory for the electronic permittivity, at 0 K, in its magnetic order", "program": "dft", "known_error": "In our tests of this method on magnetic insulators in which HSE06 gave a value, most of them with a U, the electronic permittivity was typically 5% from the measured one (12 crystals, whose mean errors reached 10%), and the static one typically 7% (15, many measured at room temperature, whose mean errors reached 21%)."}, "notes": ["Perturbation theory here doesn't take r²SCAN with spin, so the electronic permittivity is HSE06's, on the same structure.", "The indices and the reflectance, at normal incidence, hold well below the gap and above the vibrations, and the polarisability is by Clausius and Mossotti's relation. A single permittivity is a mean over directions, and the single index and the reflectance follow from the mean electronic permittivity. The principal indices are listed lowest first, and the birefringence is their spread.", "Tensors have x along a and y in the plane of a and b, and a Born tensor is that of the atom at its site's listed position, with a row for each direction of the field. An element's sites are numbered in the structure's order.", "The listed frequencies are harmonic, at Γ and transverse, with each degenerate set given once. Stability away from Γ wasn't calculated.", "The values leave out spin–orbit coupling.", "The remaining notes are on the crystal's structure and ground state.", "In our tests on oxides of divalent Mn or Ni, the gap in r²SCAN with a U was mostly too narrow, by up to 1.8 eV.", "r²SCAN+U can choose the wrong magnetic order, or give one to a crystal that really has none."], "values": {"static_permittivity": 10.2, "electronic_permittivity": 3.29, "ionic_permittivity": 6.95, "refractive_index": 1.81, "principal_refractive_indices": [1.69, 1.872, 1.872], "birefringence": 0.182, "reflectance_below_the_gap": 0.084, "electronic_polarisability_Å3_per_formula_unit": 14.5, "static_permittivity_tensor": [[12.2, 0, -0.58], [0, 11.1, 0], [-0.58, 0, 7.42]], "electronic_permittivity_tensor": [[3.5, 0, 0], [0, 3.5, 0], [0, 0, 2.86]], "born_charges_e": [{"site": "Na1", "mean": 1.1, "tensor": [[1.09, 0, -0.03], [0, 0.86, 0], [-0.02, 0, 1.36]]}, {"site": "Na2", "mean": 1.11, "tensor": [[0.92, 0, 0.02], [0, 1.04, 0], [0.01, 0, 1.36]]}, {"site": "Mn", "mean": 2.16, "tensor": [[2.6, 0, 0.01], [0, 2.61, 0], [0, 0, 1.26]]}, {"site": "Sb", "mean": 4.09, "tensor": [[4.65, 0, -0.01], [0, 4.65, 0], [0.03, 0, 2.96]]}, {"site": "O1", "mean": -1.94, "tensor": [[-2.35, 0, 0.15], [0, -1.91, 0], [0.17, 0, -1.57]]}, {"site": "O2", "mean": -1.96, "tensor": [[-2.02, 0.19, -0.08], [0.19, -2.24, 0.15], [-0.09, 0.16, -1.61]]}], "infrared_active_frequencies_cm-1": [120, 147, 161, 205, 212, 229, 247, 267, 289, 323, 326, 363, 366, 414, 430, 521, 537, 543], "permittivity_that_each_adds": [0.58, 0.17, 0.02, 0.39, 0.26, 0.07, 0.96, 0.48, 0.69, 0.37, 0.52, 0.85, 0.85, 0.31, 0.0, 0.17, 0.12, 0.13], "other_optical_frequencies_cm-1": [142, 190, 201, 227, 232, 250, 285, 286, 311, 426, 433, 470, 475, 483, 596], "highest_polar_longitudinal_frequency_cm-1": 628}, "structure": {"cell": {"a": 5.502, "b": 9.498, "c": 5.689, "beta": 109.13}, "sites": [["Na", "2a", 0, 0, 0], ["Na", "4g", 0, 0.3285, 0], ["Mn", "4h", 0, 0.1663, 0.5], ["Sb", "2d", 0, 0.5, 0.5], ["O", "4i", 0.2651, 0, 0.7063], ["O", "8j", 0.2224, 0.3471, 0.7102]], "relaxed_in": "r²SCAN+U (U = 1.7 eV on Mn)", "starting_structure": "a measured one from the Crystallography Open Database"}, "ground_state": {"method": "r²SCAN+U", "program": "dft", "energy_above_hull_meV_per_atom": 0, "magnetic_order": "antiferromagnetic"}, "notes_on_the_results": {"notes": ["Of the 6.95 that the ions add to the mean permittivity, 0.96 comes from the vibration at 247 cm⁻¹ (kinetic energy 40% Mn, 35% Na, 14% O and 12% Sb), 0.85 from that at 363 cm⁻¹ (72% O and 24% Sb) and 0.85 from that at 366 cm⁻¹ (72% O and 25% Sb). The lowest vibration that adds 0.1 or more is at 120 cm⁻¹ (65% Na, 16% Mn and 16% Sb), and adds 0.58. The polar vibrations' mean frequency, weighted by what each adds and taken over inverse squares, is 240 cm⁻¹.", "The lowest optical vibration's kinetic energy is 65% Na, 16% Mn and 16% Sb, and the highest one's 100% O.", "The structure's symmetry forbids piezoelectricity.", "For comparison, the crystal was relaxed again and calculated wholly in PBEsol, with a U of 3.9 eV on Mn. Its volume there is 0.8% larger. Its gap on the k-mesh is then 1.48 eV. That gives a mean electronic permittivity of 3.71 and a static one of 11.2, with the lowest vibration at 117 cm⁻¹. That relaxation, and any run in PBEsol with phonons or Berry phases, count in this record's times, but not in its values."]}, "run_times": {"this_property": ["r²SCAN+U finite-difference Γ-point phonons with their ground state (12 atoms, 96 k-points, spin-polarised): 3.3 min on 16 vCPUs (AMD EPYC).", "r²SCAN+U single point with Berry-phase polarisation, 23 runs (12 atoms, 180 k-points, spin-polarised): 12 to 25 s each on 16 vCPUs (AMD EPYC), summing to 6.8 min.", "HSE06 single point (12 atoms, 32 k-points, spin-polarised): 29 s on 16 vCPUs (AMD EPYC).", "HSE06 DFPT permittivity and Born charges with their ground state (12 atoms, 32 k-points, spin-polarised): 14 min on 16 vCPUs (AMD EPYC).", "PBEsol+U single point, 2 runs (12 atoms, spin-polarised): 13 s (64 k-points) and 36 s (256 k-points) on 4 vCPUs (AMD EPYC).", "PBEsol+U relaxation (12 atoms, 64 k-points, spin-polarised, 6 steps): 21 s on 4 vCPUs (AMD EPYC).", "PBEsol+U single point with band energies (12 atoms, 256 k-points, bands at 151 k-points, spin-polarised): 20 s on 16 vCPUs (AMD EPYC).", "PBEsol+U single point with band energies (12 atoms, 256 k-points, bands at 16 k-points, spin-polarised): 31 s on 4 vCPUs (AMD EPYC).", "PBEsol+U DFPT Γ-point phonons, permittivity and Born charges with their ground state (12 atoms, 180 k-points, further k-points of its own for the field's response, spin-polarised): 2.0 min on 16 vCPUs (AMD EPYC).", "Together these used 7.4 vCPU-hours."]}}